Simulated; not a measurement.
{"formula": "C7H12NO5P", "space_group": "P-1", "property": "effective masses", "method": {"name": "r²SCAN+rVV10 without spin–orbit coupling or phonons, as the bare bands' conductivity masses, averaged over each edge's carriers at 300 K", "program": "The DFT code and BoltzTraP2 26.3.1"}, "notes": ["A carrier's mass is the harmonic mean over directions.", "The distance to the next band is the least at one k-point, among the states within 0.1 eV of the edge.", "Values are capped at 50 mₑ. A heavier mass is only rough, and the interpolation's noise can make it far too light.", "Coordinates of k are in the reciprocal axes of the conventional cell.", "The remaining notes are on the crystal's structure and ground state.", "In a crystal of molecules, the gap in r²SCAN+rVV10 was typically 35 to 45% narrower than by G₀W₀ in our tests."], "caution": "The crystal's structure or ground state is in some doubt; see the notes after the results.", "structure": {"cell": {"a": 5.094, "b": 9.493, "c": 10.241, "alpha": 111.34, "beta": 103.41, "gamma": 88.11}, "sites": [["C", "2i", 0.0269, 0.2246, 0.4387], ["C", "2i", 0.0699, 0.7057, 0.3274], ["C", "2i", 0.1206, 0.8004, 0.4722], ["C", "2i", 0.1293, 0.4119, 0.7241], ["C", "2i", 0.223, 0.3426, 0.4912], ["C", "2i", 0.2738, 0.4377, 0.6356], ["C", "2i", 0.3805, 0.8451, 0.2737], ["H", "2i", 0.0134, 0.8499, 0.6734], ["H", "2i", 0.1209, 0.9005, 0.9141], ["H", "2i", 0.0211, 0.5652, 0.9029], ["H", "2i", 0.2265, 0.4346, 0.9382], ["H", "2i", 0.2732, 0.8925, 0.5157], ["H", "2i", 0.2734, 0.9494, 0.3033], ["H", "2i", 0.337, 0.3588, 0.4204], ["H", "2i", 0.3505, 0.5794, 0.9048], ["H", "2i", 0.461, 0.8335, 0.1812], ["H", "2i", 0.4261, 0.5306, 0.6812], ["H", "2i", 0.4596, 0.9331, 0.8531], ["H", "2i", 0.5452, 0.8454, 0.3638], ["P", "2i", 0.2344, 0.1834, 0.0462], ["O", "2i", -0.0567, 0.1937, 0.0768], ["O", "2i", 0.1967, 0.7164, 0.2287], ["O", "2i", 0.2383, 0.0519, 0.9075], ["O", "2i", 0.3046, 0.3394, 0.0515], ["O", "2i", 0.4214, 0.1523, 0.178], ["N", "2i", 0.1858, 0.5041, 0.8771]], "relaxed_in": "r²SCAN+rVV10", "starting_structure": "a measured one from the Crystallography Open Database"}, "values": {"electron_mass_mₑ": 4.1, "electron_masses_by_direction_mₑ": {"at 5° from b": 2.1, "at 3° from a": 4.0, "normal to the ab plane": "over 50"}, "electron_density_of_states_mass_mₑ": 5.1, "effective_density_of_conduction_states_at_300_K_per_cm3": 2.9e+20, "conduction_bottom_at": "zone-boundary point k = (0, 0.5, −0.5)", "distance_to_the_next_conduction_band_eV": 0.04, "hole_mass_mₑ": 7.7, "hole_masses_by_direction_mₑ": {"along a": 2.8, "at 10° from b": 47, "at 9° from the normal to the ab plane": "over 50"}, "hole_density_of_states_mass_mₑ": 9.1, "effective_density_of_valence_states_at_300_K_per_cm3": 6.9e+20, "valence_top_at": "zone-boundary point k = (0.5, 0, −0.5)", "distance_to_the_next_valence_band_eV": 0.04}, "ground_state": {"method": "r²SCAN+rVV10", "program": "dft", "energy_above_hull_meV_per_atom": 138, "magnetic_order": "none"}, "notes_on_the_results": {"notes": ["Electrons, whose edge lies at the zone-boundary point k = (0, 0.5, −0.5): 2.12 mₑ at 5° from b, 3.95 at 3° from a and 160 normal to the ab plane, with a harmonic mean of 4.10. Their density-of-states mass, with all bands and valleys, is 5.15 mₑ. At the edge's own wavevector, the next band lies 0.38 eV higher. Among the states within 0.1 eV of the edge, that vertical distance falls to about 0.04 eV.", "Holes, whose edge lies at the zone-boundary point k = (0.5, 0, −0.5): 2.76 mₑ along a, 46.9 at 10° from b and 300 at 9° from the normal to the ab plane, with a harmonic mean of 7.75. Their density-of-states mass, with all bands and valleys, is 9.13 mₑ. At the edge's own wavevector, the next band lies 0.11 eV lower. Among the states within 0.1 eV of the edge, that vertical distance falls to about 0.04 eV.", "The remaining notes are on the crystal's structure and ground state.", "The crystal's relaxation moved far from the starting structure.", "Its volume ends 8% smaller and its cell's a ends 10% shorter than in the measured structure from which it began. The calculation leaves out thermal and zero-point expansion."], "on_the_method": {"known_error": "We have no test on crystals of molecules or on bands as narrow as its electrons' and holes', whose masses depend strongly on the functional, and whose real carriers often hop as small polarons."}}, "run_times": {"this_property": ["r²SCAN+rVV10 single point with band energies, 6 runs (52 atoms, 24 k-points): from 10 s (bands at 68 k-points) to 59 s (bands at 320 k-points) on 16 vCPUs, summing to 2.7 min.", "BoltzTraP2, band interpolation and Boltzmann transport (52 atoms, 4 bands, 409 irreducible k-points): 5 s on 4 vCPUs (AMD EPYC).", "Together these used 44 vCPU-minutes."]}}